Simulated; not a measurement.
{"formula": "Y5Co2Te", "space_group": "I4/mcm", "property": "orbital make-up of the electronic states", "method": {"name": "r²SCAN, with Löwdin's projections of the states", "program": "our DFT code", "known_error": "In our tests on 61 crystals, our DFT code and VASP agreed within 0.05 eV on a centre and 1 point on a share nine times in ten, but another choice of orbitals often changes a share by 10 to 60% of itself, and typically moves a centre by 0.1 eV, or by 0.3 for an early metal's d and 0.7 for a metal's p."}, "notes": ["Our DFT code projects the states on free atoms' orbitals, made orthogonal by Löwdin's method, and our own script averages over energy, so counts and shares are approximate.", "A shell's centre is the mean energy of the middle 80% of its filled states, over all its element's atoms, and its marks are the means around their 10% and 90% points. Its count includes its share of the bonds, so a formally empty shell has one too.", "Energies are from the Fermi level, and states are counted down to −12 eV, or −17 for Y 4d, Te 5s and Te 5p. A shell may have gaps between its marks, so its centre is a mean and needn't be a level. Weight in a distant band can pull a mark far out, and the centre too.", "Densities of states are of both spins, and are converged to about 5%, except beside narrow peaks and in dips. Those at the Fermi level are averaged over about 0.1 eV, so beside a steep edge they take in its tail.", "The rest of the states lies in shells that aren't named, such as most elements' outer s, or in no orbital, as between the atoms. Most metals' empty p shells aren't projected on, so their neighbours' counts and shares take in part of that weight.", "The d shell of Y is wide enough to take in part of the neighbours' states, so its weight in the filled states and at the Fermi level can be too high.", "These states are calculated without spin–orbit coupling, which would split Te 5p.", "The remaining notes are on the crystal's structure and ground state.", "r²SCAN can give a metal moments that are too large, or that the real one lacks, and can choose the wrong order."], "caution": "The crystal's structure or ground state is in some doubt; see the notes after the results.", "values": {"filled_shells": {"Y 4d": {"electrons_per_atom": 2.2, "centre_eV": -1.6, "lower_mark_eV": -4.2, "upper_mark_eV": -0.3}, "Co 3d": {"electrons_per_atom": 7.8, "centre_eV": -1.76, "lower_mark_eV": -2.6, "upper_mark_eV": -0.7}, "Te 5s": {"electrons_per_atom": 1.6, "centre_eV": -12.56, "lower_mark_eV": -12.6, "upper_mark_eV": -11.3}, "Te 5p": {"electrons_per_atom": 4.5, "centre_eV": -4.42, "lower_mark_eV": -5.1, "upper_mark_eV": -2.5}}, "states_at_the_fermi_level_per_eV_per_atom": 0.59, "mean_states_per_eV_per_atom_in_ranges_from_the_fermi_level": {"−1.5 to 0 eV": 1.16, "−0.3 to 0 eV": 0.9, "0 to 0.3 eV": 0.57, "0 to 1.5 eV": 1.01}, "shares_at_the_fermi_level_percent": {"Y 4d": 61, "Co 3d": 19, "Te 5p": 2, "the rest": 18}, "states_at_the_fermi_level_per_eV_per_atom_of_its_element": {"Y 4d": 0.58, "Co 3d": 0.45, "Te 5s": 0.008, "Te 5p": 0.073}}, "structure": {"cell": {"a": 7.725, "c": 13.258}, "sites": [["Y", "4c", 0, 0, 0], ["Y", "16l", 0.1527, 0.6527, 0.1354], ["Co", "8h", 0.3619, 0.8619, 0], ["Te", "4a", 0, 0, 0.25]], "relaxed_in": "r²SCAN", "starting_structure": "a calculated one from the Alexandria database"}, "ground_state": {"method": "r²SCAN", "program": "our DFT code", "energy_above_hull_meV_per_atom": 55, "magnetic_order": "antiferromagnetic"}, "notes_on_the_results": {"notes": ["Within 1.5 eV of the Fermi level the density of states, per eV and atom and averaged over about 0.1 eV, is highest (1.64) at −1.00 eV. It stays above half of that from −2.63 to −0.08 eV, which reaches beyond those 1.5 eV. Within 1.5 eV of the Fermi level it is lowest (0.49) at +0.10 eV.", "The remaining notes are on the crystal's structure and ground state.", "In its magnetic order, a distortion shifts atoms by up to 0.01 Å, which is averaged out in the structure that is given."]}, "run_times": {"this_property": ["Our DFT code, r²SCAN single point with density of states (32 atoms, 100 k-points, 384-point k-mesh for the density of states, spin-polarised): 9.0 min on 16 vCPUs (Intel Xeon)."]}}